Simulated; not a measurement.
{"formula": "HfZr2O", "space_group": "Pnna", "property": "plasma frequency and Fermi velocity", "method": {"name": "r²SCAN", "program": "The DFT code and BoltzTraP2 26.3.1", "known_error": "In our tests on 28 metals, its plasma frequencies missed the measured ones by 13% in the median and were mostly too high, most of all in the magnets Fe and FeSn, at 1.7 and 2.6 times the measured."}, "notes": ["BoltzTraP2 interpolated the bands from 880 irreducible k-points. The sums over the Fermi surface are at 300 K, without spin–orbit coupling. The plasma frequency is Drude's, unscreened. All electrons are taken to have one mean free path λ, which isn't calculated. Correlations that make electrons heavier are left out."], "structure": {"cell": {"a": 5.652, "b": 5.163, "c": 9.758}, "sites": [["Hf", "4d", 0.0965, 0.25, 0.25], ["Zr", "8e", 0.0798, 0.2448, 0.583], ["O", "4c", 0.25, 0, 0.0829]], "relaxed_in": "r²SCAN", "starting_structure": "a calculated one from the Alexandria database"}, "values": {"plasma_frequency_eV": 2.86, "rms_fermi_velocity_1e5_m_per_s": 3.68, "resistivity_times_mean_free_path_1e-16_ohm_m2": 22.8, "lowest_plasma_frequency_eV": 1.46, "highest_plasma_frequency_eV": 4.29, "resistivity_times_mean_free_path_along_best_axis_1e-16_ohm_m2": 10.6, "resistivity_times_mean_free_path_along_worst_axis_1e-16_ohm_m2": 69.1}, "ground_state": {"method": "r²SCAN", "program": "dft", "energy_above_hull_meV_per_atom": 21, "magnetic_order": "none"}, "notes_on_the_results": {"notes": ["The plasma frequency is 4.29 eV along b, 2.01 along c and 1.46 along a, with a root mean square of 2.86. On their own k-mesh, these sums have 0.41 states per eV and atom at the Fermi level.", "The resistivity times λ is 10.6 × 10⁻¹⁶ Ω m² along b, 44.0 along c and 69.1 along a, with a harmonic mean of 22.8."]}, "run_times": {"this_property": ["r²SCAN single point with band energies, 7 runs (16 atoms, 150 k-points): from 13 s (bands at 60 k-points) to 65 s (bands at 880 k-points) on 16 vCPUs (AMD EPYC), summing to 4.5 min.", "BoltzTraP2, band interpolation and Boltzmann transport, 4 runs (16 atoms, 9 bands): from 3 s (60 irreducible k-points) to 7 s (880 irreducible k-points) on 4 vCPUs (AMD EPYC), summing to 18 s.", "Together these used 74 vCPU-minutes."]}}